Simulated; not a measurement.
{"conductor": "W (bcc)", "boundary": "Σ37 (610)[001] symmetric tilt boundary", "disorientation_deg": 18.9, "series": ["The resistance of grain boundaries in W (bcc): symmetric tilt about [001]", "The resistance of the Σ37 (610)[001] symmetric tilt boundary in cubic conductors"], "method": "Landauer transmission at zero bias between two semi-infinite perfect crystals, from plane-wave PAW DFT in our DFT code, in r²SCAN, PBEsol, LAK (the meta-GGA of Lebeda, Aschebrock and Kümmel) and PBEsol+SOC (with spin–orbit coupling), all on one structure. The junction's potential comes from a slab of 223 atoms, with about 15 Å or more of each crystal, k-points that span 38 Å or more, a Gaussian smearing of 0.1 eV and no search for lower electronic states. Each crystal's potential comes from a bulk run of its own. The plane waves fade out smoothly around 330 eV in r²SCAN, 330 eV in PBEsol, 570 eV in LAK and 330 eV in PBEsol+SOC. The conductance per area, G, is averaged over the electrons' energies at 300 K, with the atoms at rest, and is summed over 408 inequivalent k-points in r²SCAN, which the program refined. With G₁ and G₂ the perfect crystals' ballistic conductances, the specific resistance is 1/G − (1/G₁ + 1/G₂)/2, a formula that takes the arriving electrons' directions to be randomised. 1 fΩ m² is 10⁻¹⁵ Ω m². In r²SCAN, PBEsol, LAK and PBEsol+SOC we left out the program's second self-consistent run, at 300 K and on refined k-points.", "structure_found_by": "The clean boundary is flat, ordered and at 0 K. 1,474 trials on interatomic potentials, ranked by the learned potential PET-MAD, proposed its forms. r²SCAN relaxed the best in a periodic bicrystal, whose boundaries are about 16 Å apart, and this is the lowest that ended soundly, or the simplest that ties with it. It was then set between two perfect crystals at r²SCAN's lattice, which were held at the offset of that bicrystal's grains, and r²SCAN relaxed the 28 Å between them again, in a slab with about 7 Å or more of each.", "tests": "On 15 ordered grain boundaries in 11 conductors, 25 Å of each crystal in the slab changed the resistance by at most 0.5%. Relaxing a region about 10 Å thicker around each of those boundaries changed its resistance by at most 2%. As a second code, SIESTA with TBtrans repeated 200 of our smaller ordered boundaries in PBEsol, on the same structures and by the same formula. Of those, 95 had a guest, and 183 were drawn at random. It gave no result on 2 more. Our DFT code's whole resistance differed from SIESTA's by a median 1.3%, and by at most 20%.", "lab_check": "This method missed its lab check. As a share of what measured polycrystals show for each boundary crossed, which is itself uncertain by up to twofold, the median resistance of clean coincidence boundaries was about 90% in Al, 20% in Cu and 20% in Ni. Against less certain measurements it was about 50% in Au and 80% in Mo. Aluminium's coherent twin resisted 9 times as much as in its one measurement, in each of two programs. Earlier studies by this method missed too, as real boundaries in bulk metals resisted more than the calculated ones.", "doubts": ["Some of these results are doubtful; see the notes after them."], "results": {"r²SCAN": {"specific_resistance_fOhm_m2": 0.723, "conductance_per_fOhm_m2": 0.5386, "perfect_crystal's_ballistic_conductance_per_fOhm_m2": 0.882, "percent_of_channels_reflected": 38.9, "program's_estimate_of_the_k_sum's_error_in_the_conductance_percent": 0.8}, "PBEsol": {"specific_resistance_fOhm_m2": 0.671, "conductance_per_fOhm_m2": 0.5845, "perfect_crystal's_ballistic_conductance_per_fOhm_m2": 0.962, "percent_of_channels_reflected": 39.2, "program's_estimate_of_the_k_sum's_error_in_the_conductance_percent": 0.7}, "LAK": {"specific_resistance_fOhm_m2": 0.834, "conductance_per_fOhm_m2": 0.472, "perfect_crystal's_ballistic_conductance_per_fOhm_m2": 0.778, "percent_of_channels_reflected": 39.4, "program's_estimate_of_the_k_sum's_error_in_the_conductance_percent": 0.7}, "PBEsol+SOC": {"specific_resistance_fOhm_m2": 0.849, "conductance_per_fOhm_m2": 0.4817, "perfect_crystal's_ballistic_conductance_per_fOhm_m2": 0.815, "percent_of_channels_reflected": 40.9, "program's_estimate_of_the_k_sum's_error_in_the_conductance_percent": 0.8}}, "range_across_methods_as_percent_of_their_mean": 23.1, "resistivity_that_one_such_boundary_across_a_line_every_10_nm_would_add_uOhm_cm": {"r²SCAN": 7.23, "PBEsol": 6.71, "LAK": 8.34, "PBEsol+SOC": 8.49}, "copper_calculated_likewise": {"boundary": "Σ5 (210)[001] symmetric tilt boundary", "specific_resistance_fOhm_m2": {"r²SCAN": 0.142, "PBEsol": 0.14, "LAK": 0.146}, "this_boundary's_over_that": {"r²SCAN": 5.1, "PBEsol": 4.8, "LAK": 5.7}}, "the_boundary": {"about": "In r²SCAN, for the clean boundary in the periodic bicrystal. A bond joins atoms within 3.83 Å. An atom is disturbed if its neighbours lie, as a root mean square, over a tenth of the shortest bond from their places in either grain.", "lattice_constants_A": [3.169, 3.169, 3.169], "energy_J_m2": 2.403, "excess_volume_A3_per_A2": 0.24, "repeat's_area_A2": 61.1, "the_boundary's_plane_is": "a mirror", "disturbed_atoms_per_nm2": 21.3, "net_bonds_missing_per_nm2": 9.8, "shortest_distances_A": {"bicrystal": {"W–W": 2.56}, "bulk": {"W–W": 2.74}}}, "its_electrons": {"method": "r²SCAN", "percent_reflected_at_0.15_eV_below_the_Fermi_level_at_it_and_0.15_eV_above": [41, 39, 39], "least_and_most_Bader_charge_e": {"between_the_crystals": {"W": [-0.07, 0.12]}, "in_the_lower_crystal": {"W": 0.0}}}, "structure": {"repeat_in_the_plane_A": [[3.169, 0.0, 0.0], [0.0, 19.2762, 0.0]], "lower_crystal": {"fills_the_heights_below_A": 1.812, "vectors_A": [[3.169, 0.0, 0.0], [0.0, 19.2762, 0.0], [-1.5845, 8.0752, 0.2605]], "atoms_A": [["W", 0.0, 9.638, 7.934]]}, "atoms_between_A": [["W", 1.584, 16.672, 1.937], ["W", 0.0, 5.468, 2.205], ["W", 1.584, 13.542, 2.454], ["W", 0.0, 2.349, 2.722], ["W", 1.584, 10.413, 2.979], ["W", 0.0, 18.5, 3.236], ["W", 1.584, 7.287, 3.507], ["W", 0.0, 15.367, 3.752], ["W", 1.584, 4.169, 4.038], ["W", 0.0, 12.232, 4.278], ["W", 1.584, 1.053, 4.552], ["W", 0.0, 9.105, 4.812], ["W", 1.584, 17.198, 5.051], ["W", 0.0, 5.984, 5.344], ["W", 1.584, 14.057, 5.564], ["W", 0.0, 2.875, 5.865], ["W", 1.584, 10.924, 6.1], ["W", 0.0, 19.033, 6.359], ["W", 1.584, 7.802, 6.643], ["W", 0.0, 15.892, 6.853], ["W", 1.584, 4.692, 7.188], ["W", 0.0, 12.748, 7.392], ["W", 1.584, 1.588, 7.693], ["W", 0.0, 9.618, 7.942], ["W", 1.584, 17.732, 8.158], ["W", 0.0, 6.498, 8.488], ["W", 1.584, 14.572, 8.658], ["W", 0.0, 3.402, 9.03], ["W", 1.584, 11.438, 9.223], ["W", 0.0, 0.301, 9.488], ["W", 1.584, 8.313, 9.77], ["W", 0.0, 16.414, 9.924], ["W", 1.584, 5.199, 10.365], ["W", 0.0, 13.253, 10.505], ["W", 1.584, 2.123, 10.868], ["W", 0.0, 10.139, 11.066], ["W", 1.584, 18.276, 11.244], ["W", 0.0, 6.998, 11.599], ["W", 1.584, 15.071, 11.701], ["W", 0.0, 3.902, 12.256], ["W", 1.584, 11.946, 12.365], ["W", 0.0, 0.856, 12.652], ["W", 1.584, 8.855, 12.851], ["W", 0.0, 16.942, 12.919], ["W", 1.584, 5.649, 13.551], ["W", 0.0, 13.699, 13.624], ["W", 1.584, 2.654, 14.193], ["W", 0.0, 10.72, 14.242], ["W", 1.584, 18.775, 14.308], ["W", 0.0, 7.492, 14.571], ["W", 1.584, 15.53, 14.593], ["W", 0.0, 17.319, 15.867], ["W", 1.584, 9.317, 15.867], ["W", 0.0, 1.187, 15.867], ["W", 1.584, 12.538, 15.867], ["W", 0.0, 4.452, 15.867], ["W", 1.584, 15.53, 17.142], ["W", 0.0, 7.492, 17.164], ["W", 1.584, 18.775, 17.427], ["W", 0.0, 10.72, 17.492], ["W", 1.584, 2.654, 17.541], ["W", 0.0, 13.699, 18.111], ["W", 1.584, 5.649, 18.184], ["W", 0.0, 16.942, 18.815], ["W", 1.584, 8.855, 18.884], ["W", 0.0, 0.856, 19.082], ["W", 1.584, 11.946, 19.37], ["W", 0.0, 3.902, 19.478], ["W", 1.584, 15.071, 20.033], ["W", 0.0, 6.998, 20.136], ["W", 1.584, 18.276, 20.49], ["W", 0.0, 10.139, 20.668], ["W", 1.584, 2.123, 20.866], ["W", 0.0, 13.253, 21.229], ["W", 1.584, 5.199, 21.37], ["W", 0.0, 16.414, 21.811], ["W", 1.584, 8.313, 21.965], ["W", 0.0, 0.301, 22.246], ["W", 1.584, 11.438, 22.512], ["W", 0.0, 3.402, 22.704], ["W", 1.584, 14.572, 23.076], ["W", 0.0, 6.498, 23.246], ["W", 1.584, 17.732, 23.576], ["W", 0.0, 9.618, 23.793], ["W", 1.584, 1.588, 24.041], ["W", 0.0, 12.748, 24.342], ["W", 1.584, 4.692, 24.547], ["W", 0.0, 15.892, 24.882], ["W", 1.584, 7.802, 25.091], ["W", 0.0, 19.033, 25.376], ["W", 1.584, 10.924, 25.634], ["W", 0.0, 2.875, 25.87], ["W", 1.584, 14.057, 26.17], ["W", 0.0, 5.984, 26.39], ["W", 1.584, 17.198, 26.683], ["W", 0.0, 9.105, 26.923], ["W", 1.584, 1.053, 27.182], ["W", 0.0, 12.232, 27.456], ["W", 1.584, 4.169, 27.696], ["W", 0.0, 15.367, 27.983], ["W", 1.584, 7.287, 28.227], ["W", 0.0, 18.5, 28.498], ["W", 1.584, 10.413, 28.755], ["W", 0.0, 2.349, 29.013], ["W", 1.584, 13.542, 29.281], ["W", 0.0, 5.468, 29.529], ["W", 1.584, 16.672, 29.797]], "upper_crystal": {"fills_the_heights_above_A": 29.922, "vectors_A": [[-3.169, 0.0, 0.0], [0.0, -19.2762, 0.0], [1.5845, -8.0752, 0.2605]], "atoms_A": [["W", 0.0, 9.638, 23.801]]}}, "notes_on_the_results": {"doubts": ["In the transmission's longer slab r²SCAN leaves a force of 0.11 eV/Å on a relaxed atom."]}, "run_times": ["r²SCAN relaxation between two leads, in our DFT code (161 atoms): 23 s on one H100.", "r²SCAN transmission in our DFT code (223 atoms): 243 s on one H100.", "PBEsol transmission in our DFT code (223 atoms): 251 s on one H100.", "LAK transmission in our DFT code (223 atoms): 278 s on one H100.", "PBEsol+SOC transmission in our DFT code (223 atoms): 1,288 s on one H100."]}